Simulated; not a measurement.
{"formula": "Ba6Sb2PSe", "space_group": "P2_1/c", "property": "orbital make-up of the electronic states", "method": {"name": "r²SCAN+rVV10, with Löwdin's projections of the states", "program": "our DFT code", "known_error": "In our tests on 61 crystals, our DFT code and VASP agreed within 0.05 eV on a centre and 1 point on a share nine times in ten, but another choice of orbitals often changes a share by 10 to 60% of itself, and typically moves a centre by 0.1 eV, or by 0.3 for an early metal's d and 0.7 for a metal's p."}, "notes": ["Our DFT code projects the states on free atoms' orbitals, made orthogonal by Löwdin's method, and our own script averages over energy, so counts and shares are approximate.", "A shell's centre is the mean energy of the middle 80% of its filled states, over all its element's atoms, and its marks are the means around their 10% and 90% points. Its count includes its share of the bonds, so a formally empty shell has one too.", "Energies are from the Fermi level, and states are counted down to −17 eV. A shell may have gaps between its marks, so its centre is a mean and needn't be a level. Weight in a distant band can pull a mark far out, and the centre too.", "Densities of states are of both spins, and are converged to about 5%, except beside narrow peaks and in dips. Those at the Fermi level are averaged over about 0.1 eV, so beside a steep edge they take in its tail.", "The rest of the states lies in shells that aren't named, such as most elements' outer s, or in no orbital, as between the atoms. Most metals' empty p shells aren't projected on, so their neighbours' counts and shares take in part of that weight.", "The empty d shell of Ba is projected on for the shares, and not for the counts.", "The d shell of Ba is wide enough to take in part of the neighbours' states, so its weight at the Fermi level can be too high.", "These states are calculated without spin–orbit coupling, which would split Ba 5p, Sb 5p and Se 4p."], "caution": "The crystal's structure or ground state is in some doubt; see the notes after the results.", "values": {"filled_shells": {"Ba 5p": {"electrons_per_atom": 6.0, "centre_eV": -14.43, "lower_mark_eV": -14.7, "upper_mark_eV": -14.1}, "Sb 5s": {"electrons_per_atom": 1.8, "centre_eV": -8.77, "lower_mark_eV": -8.9, "upper_mark_eV": -8.7}, "Sb 5p": {"electrons_per_atom": 4.9, "centre_eV": -1.96, "lower_mark_eV": -2.6, "upper_mark_eV": -1.6}, "P 3p": {"electrons_per_atom": 5.0, "centre_eV": -1.98, "lower_mark_eV": -3.1, "upper_mark_eV": -1.6}, "Se 4p": {"electrons_per_atom": 5.5, "centre_eV": -3.62, "lower_mark_eV": -3.8, "upper_mark_eV": -2.8}}, "states_at_the_fermi_level_per_eV_per_atom": 0.33, "mean_states_per_eV_per_atom_in_ranges_from_the_fermi_level": {"−1.5 to 0 eV": 0.11, "−0.3 to 0 eV": 0.31, "0 to 0.3 eV": 0.43, "0 to 1.5 eV": 0.84}, "shares_at_the_fermi_level_percent": {"Ba 5d": 72, "Sb 5p": 5, "P 3p": 2, "Se 4p": 1, "Sb 5s": 1, "the rest": 20}, "states_at_the_fermi_level_per_eV_per_atom_of_its_element": {"Ba 5d": 0.4, "Sb 5s": 0.01, "Sb 5p": 0.084, "P 3p": 0.058, "Se 4p": 0.035}}, "structure": {"cell": {"a": 7.95, "b": 9.089, "c": 14.112, "beta": 123.97}, "sites": [["Ba", "4e", 0.111, 0.0512, 0.246], ["Ba", "4e", 0.2369, 0.6951, 0.0652], ["Ba", "4e", 0.3863, 0.183, 0.0665], ["Sb", "4e", 0.2938, 0.0981, 0.7483], ["P", "2a", 0, 0, 0], ["Se", "2d", 0.5, 0, 0.5]], "relaxed_in": "r²SCAN+rVV10", "starting_structure": "a calculated one from the Alexandria database"}, "ground_state": {"method": "r²SCAN+rVV10", "program": "our DFT code", "energy_above_hull_meV_per_atom": 75, "magnetic_order": "ferromagnetic", "kind_of_order_is_decided_in_this_method": false}, "notes_on_the_results": {"notes": ["Within 1.5 eV of the Fermi level the density of states, per eV and atom and averaged over about 0.1 eV, is highest (1.35) at +0.60 eV. It stays above half of that from +0.38 to +1.23 eV. Unaveraged, it is under 0.002, as in a gap or a very light band, from about −1.39 to −0.64 eV.", "The remaining notes are on the crystal's structure and ground state.", "DFT often gives a metal weak moments that the real one lacks, so this one's may not be real."]}, "run_times": {"this_property": ["Our DFT code, r²SCAN+rVV10 single point with density of states, 2 runs (20 atoms, 60 k-points, 432-point k-mesh for the density of states, spin-polarised): 5.0 to 7.0 min each on 16 vCPUs.", "Of these, the runs added for the analysis of the shells (methods run: r²SCAN+rVV10) used 81 vCPU-minutes.", "Of these, the runs added for the analysis of the Fermi level (methods run: r²SCAN+rVV10) used 1.9 vCPU-hours.", "A calculation may also rest on runs that weren't added for it."]}}